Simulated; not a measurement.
{"formula": "SrAg2GaF8", "space_group": "P2/m", "property": "magnetic ground state among collinear orders", "method": {"name": "r²SCAN", "program": "dft", "known_error": "On insulators without a U in our tests, it told rightly whether a magnet has a net moment or is an antiferromagnet in 124 of 135, missed measured ordered moments by 0.4 μB on average, and gave an order to 9 of 22 that really have none. Its competing phases and elements may have used one too. Put on one zero, their energies agreed within 0.13 meV per atom in nine of ten, but about one magnetic run in fifty ended in another state."}, "notes": ["The moments are spins alone, and a site's is that within a sphere whose radius is about 0.4 of its atom's shortest bond.", "A label such as F1 counts that element's sites, in the structure's order."], "caution": "Some of these results are doubtful; see the notes after them.", "values": {"magnetic_order": "ferromagnetic", "kind_of_order_is_decided_in_this_method": false, "net_moment_μB_per_formula_unit": 1.0, "magnetisation_T": 0.069, "site_moments_μB": {"Ag": 0.33, "F1": 0.11, "F2": 0.05}, "list_of_orders": [{"order": "spins opposed in all of the Ag–Ag pairs at 3.35 Å, all at 4.56 Å and all at 5.33 Å", "energy_meV_per_magnetic_atom": -0.3}, {"order": "spins opposed in all of the Ag–Ag pairs at 3.35 Å, none at 4.56 Å and all at 5.33 Å", "energy_meV_per_magnetic_atom": -0.2}, {"order": "spins opposed in none of the Ag–Ag pairs at 3.35 Å, none at 4.56 Å and all at 5.33 Å", "energy_meV_per_magnetic_atom": -0.1}, {"order": "spins opposed in none of the Ag–Ag pairs at 3.35 Å, all at 4.56 Å and all at 5.33 Å", "energy_meV_per_magnetic_atom": -0.1}, {"order": "parallel spins", "energy_meV_per_magnetic_atom": 0}]}, "structure": {"cell": {"a": 4.555, "b": 7.035, "c": 5.331, "beta": 96.16}, "sites": [["Ag", "2i", 0, 0.2618, 0], ["Sr", "1g", 0.5, 0, 0.5], ["Ga", "1h", 0.5, 0.5, 0.5], ["F", "2m", 0.0267, 0, 0.2409], ["F", "2n", 0.1365, 0.5, 0.2808], ["F", "4o", 0.3874, 0.2999, 0.7084]], "relaxed_in": "r²SCAN", "starting_structure": "a calculated one from the Alexandria database"}, "ground_state": {"method": "r²SCAN", "program": "dft", "energy_above_hull_meV_per_atom": 64}, "notes_on_the_results": {"notes": ["By their coarse meshes of k-points, the list's energies can be several meV off.", "The lowest orders that were compared lie within 1 meV per magnetic atom of each other, so in this method the crystal would order only below about 10 K, if at all, unless other pairs of spins couple more strongly.", "The magnetic order is undecided, since the lowest states are too close to rank with confidence. One of them has opposed spins and no net moment, and the values are for another.", "No state is clearly lower than this one, of those found from 23 collinear starts. The list's distances and energies, per Ag, are from rougher runs with fewer k-points, on the structure relaxed from parallel spins. With the full k-points, and relaxed only where that promised a gain, the best other state lies 0.3 meV per Ag lower. That is so slight that parallel spins are shown by convention. The gap depends on the order: in r²SCAN and on the same k-points, another state, with opposed spins and no net moment, has a gap that is 0.22 eV wider. The list leaves out further states, from −0.1 up.", "Without a U, the gap in r²SCAN of a compound with moments on an open d shell can be several times too narrow."]}}